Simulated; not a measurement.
{"material": "Hf₂Ga on 4H-SiC(000-1)", "family": "contacts to silicon carbide", "design": {"semiconductor": "4H-SiC", "face": "(000-1)", "contact": "Hf2Ga"}, "name": "Hf₂Ga on 4H-SiC(000-1)", "semiconductor": "4H-SiC", "semiconductor_face": "(000-1)", "contact": "Hf2Ga", "contact_structure": "relaxed from COD 1524524", "contact_space_group": "I4/mcm", "spin": "none, so any magnetic order is left out", "terminating_element": null, "segregated_element": null, "method": "Periodic cells of alternating semiconductor and contact, each with two interfaces and its own orientation of the contact, which takes the strain. The learned potential PET-MAD chose each cell's endings and arrangement. Our DFT code then relaxed all but the semiconductor's middle in r²SCAN (PAW, 480 eV). A barrier joins r²SCAN's Fermi level to the bulk's HSE06 band edges through the electrostatic potential in that middle, with spin–orbit coupling in the valence edge. It is the named face's, and the interface energy is the mean of that face's and the opposite one's. The interface energy is against the bulk semiconductor and the strained contact, whose strain energy is the learned potential's, at the chemical potentials given, which are in the middle of any range that is left free, and against the pure element for any added atoms. That with no reservoir has each cell at the potentials that favour it least, of those that the two crystals allow. A relaxation has settled once its forces are under 0.12 eV/Å and the next step promises under 0.03 eV, or once they are under 0.35 eV/Å and two steps have gained under 0.03 eV.", "check_against_measurements": {"summary": "This method failed its comparison with measurements on such contacts. Against 8 published barriers of cleanly laid or reacted contacts on bare 6H-SiC, it was 0.39 eV off (root mean square), and 0.18 eV too high on average. Seven more, on oxygen-covered 3C-SiC, were 0.71 eV too low. Over all 15, the difference between two contacts was 0.51 eV off, which is worse than the 0.41 eV of predicting none, and had the right sign in only 12 of 23 pairs that differ by 0.2 eV or more. Most compounds, and interface energies, are unchecked. The calculated gaps are 0.11 to 0.14 eV under the measured ones in Hara's thesis (Kyoto University). So these values are this method's, and aren't known to be a real contact's.", "properties": {}}, "notes": ["with one cell, the barrier is that of the arrangement found, and another search could give a different one", "on this polar face the barrier is rough, as the potential's slope in the semiconductor's middle is followed in a straight line to the face", "every interface is clean and at 0 K; the search lets the outer 3 to 4 Å of each crystal mix, which for a reactive metal can take up most or all of the contact, as that may be only 11 Å thick", "the search is short and can miss the lowest arrangement, and the barriers have no image lowering or band bending", "the k-mesh is shifted to leave out the zone's centre, so states at a band's very edge aren't sampled; a negative barrier means that the Fermi level lies in the band, and its size is rough", "VASP supplied the band edges' small steps from the k-mesh to the true extrema, and the spin–orbit shift", "the search could add or remove outer atoms, so the element that meets the contact needn't be the one that usually ends this face"], "electron_barrier_eV": 0.38, "hole_barrier_eV": 2.76, "hse06_band_gap_eV": 3.14, "interface_energy_J_per_m2": 0.79, "interface_energy_with_no_reservoir_J_per_m2": 1.02, "values_are": "means over the cells", "cells_without_a_result": 0, "barrier_standard_error_eV": 0.27, "barrier_standard_error_is": "from the 0.27 eV by which such a contact's cells usually scatter", "chemical_potentials_against_the_elements_eV": {"Si": -0.36, "C": -0.36, "Hf": -0.35, "Ga": -0.7}, "cells": [{"contact_face": "(110)", "contact_strains_percent": [1.1, -2.3], "area_angstrom2": 24.6, "formula": "C27Ga6Hf14Si27", "electron_barrier_eV": 0.38, "hole_barrier_eV": 2.76, "interface_energy_J_per_m2": 0.79, "rough_electron_barrier_at_the_opposite_face_eV": 1.35, "k_mesh": [6, 6, 1], "largest_force_eV_per_angstrom": 0.099, "relaxation_settled": true, "thickest_mixed_layer_angstrom": 0.0, "contact_atoms": 20, "contact_atoms_over_3.6_angstrom_from_the_semiconductors": 14, "structure_from_the_learned_potential": {"lattice_angstrom": [[4.614, 2.664, 0.0], [-4.614, 2.664, 0.0], [0.77, -0.45, 38.274]], "species": ["Ga", "Ga", "Hf", "Hf", "Hf", "Si", "Si", "Si", "C", "C", "C", "Si", "Si", "Si", "C", "C", "C", "Si", "Si", "Si", "C", "C", "C", "Si", "Si", "Si", "C", "C", "C", "Si", "Si", "Si", "C", "C", "C", "Si", "Si", "Si", "C", "C", "C", "Si", "Si", "Si", "C", "C", "C", "Si", "Si", "Si", "C", "C", "C", "Si", "Si", "Si", "C", "C", "C", "Hf", "Hf", "Hf", "Ga", "Ga", "Hf", "Hf", "Hf", "Hf", "Ga", "Ga", "Hf", "Hf", "Hf", "Hf"], "cartesian_positions_angstrom": [[1.54, 3.564, -14.64], [-0.766, 4.889, -14.638], [1.534, 0.902, -13.153], [-0.021, 3.521, -12.393], [-1.515, 0.935, -12.394], [-4.555, 2.696, -10.379], [1.542, 2.6, -10.38], [-1.594, 2.7, -10.358], [3.076, 3.552, -9.804], [0.003, 3.554, -9.803], [1.535, 0.892, -9.673], [3.077, 3.553, -7.89], [0.002, 3.554, -7.89], [-3.076, 3.554, -7.82], [-1.528, 4.446, -7.258], [1.539, 4.431, -7.257], [-0.01, 1.783, -7.256], [-0.006, 1.782, -5.351], [1.538, 4.435, -5.351], [-1.532, 4.445, -5.352], [1.537, 0.89, -4.732], [-1.538, 0.889, -4.722], [0.0, 3.554, -4.722], [1.538, 0.888, -2.832], [-1.538, 0.888, -2.832], [0.0, 3.552, -2.832], [-1.538, 2.664, -2.209], [0.0, 0.0, -2.209], [1.538, 2.664, -2.209], [-1.538, 2.664, -0.315], [0.0, 0.0, -0.315], [1.538, 2.664, -0.315], [1.538, 0.888, 0.315], [-1.538, 0.888, 0.315], [0.0, 3.552, 0.315], [1.538, 0.888, 2.203], [-1.538, 0.888, 2.203], [0.0, 3.552, 2.203], [0.0, 1.776, 2.826], [1.538, 4.44, 2.826], [-1.538, 4.44, 2.826], [-0.0, 1.775, 4.716], [1.538, 4.439, 4.715], [-1.538, 4.439, 4.715], [1.538, 0.887, 5.357], [-1.538, 0.887, 5.356], [0.0, 3.55, 5.356], [-0.0, 3.55, 7.226], [-1.539, 0.885, 7.227], [1.538, 0.885, 7.228], [1.539, 2.663, 7.861], [-4.614, 2.659, 7.862], [-1.539, 2.662, 7.863], [1.509, 2.651, 9.739], [-0.003, 0.032, 9.741], [-1.504, 2.644, 9.741], [1.525, 0.895, 10.402], [-1.53, 0.889, 10.413], [0.002, 3.543, 10.416], [-3.066, 1.807, 11.979], [-1.561, 4.417, 11.98], [-0.008, 1.785, 12.543], [0.003, 4.437, 14.183], [2.317, 3.112, 14.184], [-2.308, 3.111, 14.996], [0.733, 3.047, 16.562], [-0.731, 0.511, 16.562], [-2.306, 3.111, 17.969], [0.002, 4.443, 18.922], [2.309, 3.111, 18.922], [0.002, 1.779, 19.856], [-1.577, 4.374, 21.286], [-3.034, 1.853, 21.285], [0.005, 1.775, 22.821]]}, "structure_relaxed_in_r2scan": {"lattice_angstrom": [[4.614, 2.664, 0.0], [-4.614, 2.664, 0.0], [0.786, -0.452, 38.212]], "species": ["Ga", "Ga", "Hf", "Hf", "Hf", "Si", "Si", "Si", "C", "C", "C", "Si", "Si", "Si", "C", "C", "C", "Si", "Si", "Si", "C", "C", "C", "Si", "Si", "Si", "C", "C", "C", "Si", "Si", "Si", "C", "C", "C", "Si", "Si", "Si", "C", "C", "C", "Si", "Si", "Si", "C", "C", "C", "Si", "Si", "Si", "C", "C", "C", "Si", "Si", "Si", "C", "C", "C", "Hf", "Hf", "Hf", "Ga", "Ga", "Hf", "Hf", "Hf", "Hf", "Ga", "Ga", "Hf", "Hf", "Hf", "Hf"], "cartesian_positions_angstrom": [[1.529, 3.57, -14.617], [-0.779, 4.896, -14.623], [1.52, 0.915, -13.239], [-0.039, 3.513, -12.367], [-1.503, 0.933, -12.366], [-4.543, 2.701, -10.399], [1.541, 2.581, -10.407], [-1.604, 2.702, -10.368], [3.076, 3.548, -9.802], [0.004, 3.552, -9.802], [1.537, 0.888, -9.655], [3.077, 3.55, -7.896], [0.002, 3.552, -7.896], [-3.076, 3.552, -7.818], [-1.527, 4.444, -7.246], [1.54, 4.428, -7.246], [-0.01, 1.782, -7.246], [-0.006, 1.779, -5.353], [1.539, 4.432, -5.353], [-1.531, 4.442, -5.353], [1.538, 0.887, -4.725], [-1.537, 0.887, -4.715], [0.001, 3.552, -4.715], [1.538, 0.888, -2.832], [-1.538, 0.888, -2.832], [0.0, 3.552, -2.832], [-1.538, 2.664, -2.209], [0.0, 0.0, -2.209], [1.538, 2.664, -2.209], [-1.538, 2.664, -0.315], [0.0, 0.0, -0.315], [1.538, 2.664, -0.315], [1.538, 0.888, 0.315], [-1.538, 0.888, 0.315], [0.0, 3.552, 0.315], [1.538, 0.888, 2.203], [-1.538, 0.888, 2.203], [0.0, 3.552, 2.203], [0.0, 1.776, 2.826], [1.538, 4.44, 2.826], [-1.538, 4.44, 2.826], [0.0, 1.775, 4.717], [1.538, 4.439, 4.717], [-1.538, 4.439, 4.717], [1.538, 0.887, 5.356], [-1.537, 0.888, 5.356], [-0.001, 3.551, 5.356], [-0.001, 3.551, 7.238], [-1.539, 0.886, 7.238], [1.538, 0.887, 7.239], [1.538, 2.664, 7.866], [-4.614, 2.661, 7.867], [-1.54, 2.663, 7.868], [1.514, 2.653, 9.751], [-0.004, 0.023, 9.753], [-1.509, 2.646, 9.754], [1.522, 0.895, 10.4], [-1.53, 0.886, 10.402], [0.004, 3.54, 10.402], [-3.059, 1.803, 11.982], [-1.554, 4.41, 11.983], [0.001, 1.775, 12.418], [-0.001, 4.46, 14.176], [2.296, 3.102, 14.182], [-2.305, 3.106, 14.942], [0.732, 3.068, 16.539], [-0.724, 0.508, 16.54], [-2.299, 3.117, 17.928], [0.006, 4.451, 18.885], [2.309, 3.116, 18.884], [0.003, 1.786, 19.839], [-1.577, 4.396, 21.24], [-3.033, 1.843, 21.24], [0.005, 1.783, 22.774]]}}], "notes_on_the_results": {"notes": ["the search could add or remove atoms at the chemical potentials given, as if from a reservoir, and the interface energy includes what that gained; had the two crystals been their only source, with pure elements left over, the same cells would give 1.02 J/m², or less if those elements reacted in turn"]}, "run_times": ["structure search with the learned potential PET-MAD, 3 runs (74 to 164 atoms): 414 to 693 s each on 16 vCPUs (AMD EPYC, Intel Xeon).", "r²SCAN relaxation in our DFT code (74 atoms): 306 s on 16 vCPUs (Intel Xeon).", "r²SCAN single point in our DFT code (74 atoms): 211 s on 16 vCPUs (AMD EPYC)."]}